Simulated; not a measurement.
{"formula": "LaTiRh2Al", "space_group": "I-4m2", "property": "relaxed structure and formation energy", "method": {"name": "r²SCAN", "program": "dft", "known_error": "On alloys and other crystals with few anions or none in our tests, it missed measured formation enthalpies by 0.05 eV per atom and volumes by 1.5% on average. Its competing phases and elements may have used any of our builds. Put on one zero, their energies agreed within 0.13 meV per atom in nine of ten, but about one magnetic run in fifty ended in another state."}, "notes": ["A learned potential took the relaxation's first steps, and DFT finished it. No distortion of lower symmetry was looked for, except any that an order of spins or orbitals brings, so the crystal may be unstable against one.", "The hull is built from a list of measured and predicted phases of these elements, in the same method. Most of those were relaxed by a learned potential and then loosely by DFT, which in a few left the potential's cell as it was.", "In our tests the cohesive energies of 22 transition metals missed by 0.4 eV per atom on average, and a compound carries its elements' errors in proportion.", "The states at the Fermi level are averaged over about 0.1 eV.", "Our list of phases has no other structure of this formula, so none was compared."], "values": {"formation_energy_eV_per_atom": -0.829, "energy_above_hull_meV_per_atom": 60, "cohesive_energy_eV_per_atom": 5.45, "band_gap_eV": 0.0, "states_at_fermi_level_per_eV_per_atom": 0.88, "unenhanced_sommerfeld_coefficient_mJ_per_K2_per_mol_of_atoms": 2.07, "density_g_per_cm3": 7.23, "volume_Å3_per_atom": 19.26, "magnetic_order": "none", "dimensions_of_bonding": 3, "is_polar": false, "nearest_neighbours_Å": {"Rh–Al": 2.53, "Ti–Rh": 2.53, "La–Rh": 3.21}, "neighbours": {"La": "8 Rh at 3.21 Å, 4 Ti at 3.53 Å and 4 Al at 3.53 Å", "Ti": "4 Rh at 2.53 Å, 4 Al at 2.90 Å and 4 La at 3.53 Å [distorted cuboctahedron]", "Rh": "2 Ti at 2.53 Å, 2 Al at 2.53 Å, 1 Rh at 2.76 Å and 4 La at 3.21 Å", "Al": "4 Rh at 2.53 Å, 4 Ti at 2.90 Å and 4 La at 3.53 Å [distorted cuboctahedron]"}, "lowest_mixture_of_other_formulas": [{"formula": "Rh2TiAl", "space_group": "I4/mmm", "share_of_atoms": 0.516, "formation_energy_eV_per_atom": -1.077, "structure_is_from": "OQMD"}, {"formula": "La7Rh3", "space_group": "P6_3mc", "share_of_atoms": 0.255, "formation_energy_eV_per_atom": -0.572, "structure_is_from": "the Materials Project"}, {"formula": "Ti13Rh8Al9", "space_group": "R3m", "share_of_atoms": 0.164, "formation_energy_eV_per_atom": -0.801, "structure_is_by_analogy": true}, {"formula": "LaRhAl", "space_group": "Pnma", "share_of_atoms": 0.066, "formation_energy_eV_per_atom": -0.864, "structure_is_from": "the Materials Project"}], "energy_above_that_mixture_meV_per_atom": 60}, "structure": {"cell": {"a": 4.095, "c": 11.487}, "sites": [["La", "2a", 0, 0, 0], ["Ti", "2c", 0, 0.5, 0.25], ["Rh", "4e", 0, 0, 0.3799], ["Al", "2d", 0, 0.5, 0.75]], "relaxed_in": "r²SCAN", "before_relaxation": {"source": "a calculated one from the Alexandria database", "space_group": "I-4m2", "cell": {"a": 4.105, "c": 11.559}, "sites": [["La", "2a", 0, 0, 0], ["Ti", "2c", 0, 0.5, 0.25], ["Rh", "4e", 0, 0, 0.3807], ["Al", "2d", 0, 0.5, 0.75]]}}, "notes_on_the_results": {"notes": ["The formation energy is relative to double hcp La, ω-Ti (lower in r²SCAN than its usual form), fcc Rh and fcc Al.", "No lower state came from starting with parallel or opposed spins."]}, "run_times": {"relaxation_and_ground_state": ["The learned potential PET-MAD, first guess at the structure, which DFT may not use (5 atoms): 12 s on 4 vCPUs (AMD EPYC).", "r²SCAN single point, 15 runs: from 6 s (5 atoms, 400 k-points, light settings) to 30 s (10 atoms, 200 k-points, spin-polarised, light settings) on 4 vCPUs (AMD EPYC), summing to 3.6 min.", "r²SCAN single point, 2 runs (10 atoms, spin-polarised, light settings): 11 s (200 k-points) and 19 s (288 k-points) on 16 vCPUs (AMD EPYC).", "r²SCAN relaxation (5 atoms, 400 k-points, 5 steps): 17 s on 4 vCPUs (AMD EPYC).", "r²SCAN single point with band energies (5 atoms, 512 k-points, bands at 187 k-points): 17 s on 4 vCPUs (AMD EPYC).", "Together these used 26 vCPU-minutes."]}}